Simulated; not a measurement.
{"formula": "MnAsO4", "space_group": "Cmmm", "property": "band gap", "method": {"name": "HSE06, without phonons or spin–orbit coupling", "program": "dft", "known_error": "In our tests on 44 magnetic insulators of 3d metals, HSE06 missed the measured gap, mostly an edge of absorption, by 0.7 eV on average, and was usually too wide."}, "notes": ["Whether the gap is direct is judged in the zone of the magnetic cell, which is twice as large as the crystal's primitive cell and folds its bands.", "Excitations within a partly filled d shell can absorb light far below this gap.", "The remaining notes are on the crystal's structure and ground state.", "r²SCAN+U can choose the wrong magnetic order, or give one to a crystal that really has none."], "values": {"band_gap_eV": 3.6, "gap_type": "indirect, but nearly direct", "least_direct_gap_eV": 3.61, "sizes_of_the_largest_moments_within_atomic_spheres_μB": {"Mn": 3.28}}, "structure": {"cell": {"a": 6.214, "b": 6.95, "c": 2.809}, "sites": [["Mn", "2a", 0, 0, 0], ["As", "2c", 0.5, 0, 0.5], ["O", "4h", 0.204, 0, 0.5], ["O", "4i", 0, 0.327, 0]], "relaxed_in": "r²SCAN+U (U = 1.7 eV on Mn)", "starting_structure": "a calculated one from the Open Quantum Materials Database"}, "ground_state": {"method": "r²SCAN+U", "program": "dft", "energy_above_hull_meV_per_atom": 23, "band_gap_eV": 2.35, "magnetic_order": "antiferromagnetic"}, "notes_on_the_results": {"notes": ["The remaining notes are on the crystal's structure and ground state.", "The crystal lies 23 meV per atom above another structure of this formula, a measured one (COD 4344916) in space group P2_1/c."]}, "run_times": {"this_property": ["HSE06 single point with band energies (12 atoms, 60 k-points, bands at 7 k-points, spin-polarised): 21 s on 16 vCPUs (AMD EPYC)."]}}